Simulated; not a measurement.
{"material": "amorphous Si₀.₇Ba₀.₃O₁.₇ on GaN", "family": "amorphous insulators on GaN and silicon carbide", "design": {"channel": "GaN", "host": "Si", "guest": "Ba", "share": 0.3, "nitrogen": 0}, "what": "one cell of amorphous Si₀.₇Ba₀.₃O₁.₇", "formula": "Ba12O68Si28", "method": "Quenched from the melt with the learned potential PET-MAD, which also gave the vibrations, and relaxed with its cell in r²SCAN (our DFT code). The gap with vibrations is from one snapshot, so its difference from the gap at rest is noisy. A gap is at Γ. It passes over one filled level for every 20 anions, and up to as many empty ones that are spread over fewer than ten atoms. The optical permittivity is from r²SCAN in VASP.", "check_against_measurements": {"summary": "Barriers for holes were compared with 18 photoemission values from three groups, mostly of simple oxides on GaN. A change of insulator within one group's values was 0.63 eV off, against 1.03 eV for predicting no change, but among the metal oxides alone it was hardly better than predicting no change. Barriers for electrons failed the same check (1.6 eV off, no better than no change), and oxynitrides, the interface's own dipole and the other properties are unchecked.", "properties": {"barrier for holes": {"bar": "missed, with an error in a change of 0.63 eV, where 0.5 was allowed and predicting no change gives 1.03", "least_change_taken_as_resolved": "0.65 eV"}}, "failed": {"barrier for electrons": "an error in a change of 1.63 eV, against a bar of 0.50 and 1.60 for predicting no change"}}, "known_limit": "Against 12 measured cases on GaN and SiC, ten of this method's conduction edges were within about 0.8 eV, as often high as low. MgO's was about 3 eV too low, and that of an oxide of Al and Ti 1.5 eV too high. So a change in the barrier for electrons between insulators was no better than predicting none.", "caveats": ["By our own rule, a cell is partly crystallised if its cations' strongest Bragg peak is over half a perfect crystal's. Glassy ones have 0.15 to 0.4 of it, and some lie between.", "The hybrid's gaps of these glasses can miss those of real films by about 2 eV either way. Silica's is 9.9 eV against a measured 8.9 (Afanas'ev and Stesmans, 2000), and MgO's barriers on GaN are 2.3 eV for holes and 0.1 for electrons, against a measured 1.2 and 2.8 (Supardan and colleagues, 2019)."], "quench_ps": 13.8, "partly_crystallised": false, "density_g_cm3": 3.255, "optical_permittivity_zz": 2.43, "gap_ev": {"r2scan": 4.664, "hse06": 5.664, "dielectric_dependent_pbe0": 7.941, "dielectric_dependent_pbe0_with_vibrations": 7.94}, "cations": {"Ba": {"anions_around": 5.833, "median_bond_angstrom": 2.725}, "Si": {"anions_around": 4.0, "median_bond_angstrom": 1.629}}, "largest_force_left_ev_angstrom": 0.046, "structure_from_learned_potential": {"lattice_angstrom": [[12.11, 0.0, 0.0], [0.0, 12.11, 0.0], [0.0, 0.0, 12.11]], "sites_fractional": [["O", 0.0068, 0.4969, 0.8106], ["O", 0.3585, 0.2757, 0.5696], ["Ba", 0.8749, 0.9248, 0.2211], ["O", 0.3217, 0.1684, 0.7666], ["O", 0.6106, 0.5293, 0.8204], ["O", 0.0188, 0.4932, 0.1899], ["O", 0.3974, 0.2272, 0.9546], ["O", 0.0188, 0.3065, 0.7059], ["O", 0.18, 0.9801, 0.2753], ["Si", 0.7863, 0.736, 0.7047], ["O", 0.6389, 0.1648, 0.9694], ["Si", 0.3514, 0.6773, 0.9114], ["O", 0.6566, 0.7205, 0.9261], ["Si", 0.7341, 0.8309, 0.9207], ["O", 0.9588, 0.0957, 0.7539], ["Si", 0.6866, 0.2253, 0.7245], ["O", 0.0372, 0.4917, 0.5923], ["Si", 0.0685, 0.4324, 0.7047], ["Si", 0.3561, 0.5281, 0.1154], ["O", 0.469, 0.1005, 0.631], ["O", 0.0296, 0.8157, 0.0333], ["O", 0.0911, 0.229, 0.3627], ["Si", 0.5922, 0.6614, 0.8249], ["Si", 0.4382, 0.8525, 0.3839], ["Si", 0.1976, 0.272, 0.2919], ["Ba", 0.621, 0.4621, 0.2729], ["O", 0.4313, 0.5379, 0.2201], ["O", 0.8118, 0.2667, 0.743], ["Si", 0.657, 0.9767, 0.3868], ["O", 0.6493, 0.7108, 0.7121], ["Si", 0.6101, 0.0612, 0.8897], ["Si", 0.5649, 0.1313, 0.5411], ["Si", 0.4542, 0.3209, 0.0289], ["Ba", 0.8193, 0.4165, 0.9562], ["Ba", 0.8658, 0.999, 0.5907], ["O", 0.2804, 0.8952, 0.6691], ["O", 0.9568, 0.2618, 0.9086], ["O", 0.199, 0.421, 0.7392], ["O", 0.2778, 0.5893, 0.8424], ["Ba", 0.0014, 0.6808, 0.4822], ["O", 0.0316, 0.8297, 0.327], ["O", 0.7578, 0.8954, 0.3846], ["Si", 0.9279, 0.7345, 0.0376], ["Ba", 0.3488, 0.5846, 0.4252], ["O", 0.5439, 0.3924, 0.9596], ["O", 0.9098, 0.6791, 0.1592], ["O", 0.6967, 0.0926, 0.3301], ["Ba", 0.4827, 0.8487, 0.6494], ["Ba", 0.1382, 0.894, 0.8418], ["O", 0.1498, 0.6168, 0.3253], ["Si", 0.2616, 0.9531, 0.5529], ["O", 0.8734, 0.5566, 0.347], ["O", 0.7426, 0.3097, 0.3528], ["Si", 0.9427, 0.2222, 0.7822], ["O", 0.9149, 0.1935, 0.4933], ["O", 0.6589, 0.2138, 0.5935], ["O", 0.204, 0.2232, 0.1708], ["O", 0.4785, 0.0444, 0.8692], ["Si", 0.9805, 0.1591, 0.3857], ["Si", 0.1411, 0.5169, 0.2412], ["O", 0.5042, 0.1856, 0.4363], ["O", 0.4598, 0.4001, 0.4144], ["O", 0.3317, 0.5676, 0.6288], ["O", 0.3546, 0.4006, 0.0646], ["O", 0.923, 0.6376, 0.9431], ["O", 0.3993, 0.6109, 0.0188], ["Si", 0.3456, 0.1605, 0.6359], ["Ba", 0.8623, 0.3881, 0.5141], ["O", 0.8422, 0.6197, 0.7462], ["O", 0.8003, 0.8304, 0.8039], ["O", 0.5386, 0.9358, 0.3412], ["O", 0.3125, 0.238, 0.3574], ["O", 0.5606, 0.0494, 0.1328], ["Si", 0.0999, 0.9354, 0.3675], ["O", 0.803, 0.4893, 0.1459], ["Ba", 0.1614, 0.2768, 0.9779], ["Ba", 0.1981, 0.7791, 0.1656], ["O", 0.3689, 0.9373, 0.4713], ["Si", 0.3054, 0.5065, 0.739], ["O", 0.4811, 0.7549, 0.4615], ["Si", 0.9643, 0.6261, 0.8114], ["O", 0.2892, 0.7858, 0.9454], ["O", 0.4126, 0.4299, 0.7838], ["O", 0.2221, 0.548, 0.1337], ["O", 0.6632, 0.9439, 0.9251], ["Si", 0.8964, 0.5523, 0.2165], ["O", 0.8169, 0.8186, 0.0241], ["O", 0.0025, 0.0266, 0.399], ["Si", 0.6126, 0.163, 0.1039], ["O", 0.0378, 0.7206, 0.7637], ["O", 0.1928, 0.4066, 0.2974], ["O", 0.2534, 0.0873, 0.5732], ["O", 0.5229, 0.2668, 0.13], ["Si", 0.4083, 0.2847, 0.4419], ["O", 0.2635, 0.0614, 0.9469], ["O", 0.4643, 0.6988, 0.8298], ["Ba", 0.361, 0.0561, 0.206], ["O", 0.1511, 0.9075, 0.4914], ["O", 0.3647, 0.8233, 0.2805], ["Si", 0.5353, 0.418, 0.8278], ["O", 0.6039, 0.3191, 0.7706], ["O", 0.8304, 0.7833, 0.5934], ["O", 0.7273, 0.2092, 0.1564], ["Si", 0.3637, 0.1156, 0.8844], ["O", 0.6292, 0.0154, 0.518], ["O", 0.6673, 0.1009, 0.7734], ["Si", 0.7654, 0.2001, 0.2868], ["O", 0.8965, 0.1639, 0.2775]]}, "structure_after_r2scan": {"lattice_angstrom": [[11.841, -0.099, 0.101], [-0.099, 12.183, 0.08], [0.101, 0.08, 12.457]], "sites_fractional": [["O", 0.0086, 0.5056, 0.8025], ["O", 0.3717, 0.2682, 0.5756], ["Ba", 0.8724, 0.9238, 0.2152], ["O", 0.3281, 0.1576, 0.7605], ["O", 0.6129, 0.5306, 0.828], ["O", 0.0096, 0.489, 0.197], ["O", 0.383, 0.2312, 0.9477], ["O", 0.017, 0.3181, 0.6999], ["O", 0.1899, 0.9778, 0.2754], ["Si", 0.7865, 0.7414, 0.7112], ["O", 0.6428, 0.1631, 0.9721], ["Si", 0.347, 0.6702, 0.9179], ["O", 0.6595, 0.7227, 0.9286], ["Si", 0.7366, 0.8354, 0.9202], ["O", 0.9567, 0.108, 0.7498], ["Si", 0.6831, 0.2308, 0.7291], ["O", 0.018, 0.5016, 0.5857], ["Si", 0.0625, 0.4459, 0.6933], ["Si", 0.3491, 0.5201, 0.1177], ["O", 0.4789, 0.0878, 0.6257], ["O", 0.0372, 0.8181, 0.0366], ["O", 0.0983, 0.2297, 0.3727], ["Si", 0.5943, 0.6621, 0.8328], ["Si", 0.4428, 0.8437, 0.3812], ["Si", 0.2059, 0.2748, 0.3013], ["Ba", 0.625, 0.469, 0.2749], ["O", 0.4229, 0.531, 0.2209], ["O", 0.8094, 0.2775, 0.746], ["Si", 0.6743, 0.9757, 0.3933], ["O", 0.6468, 0.7143, 0.7202], ["Si", 0.6099, 0.0628, 0.8929], ["Si", 0.5781, 0.1307, 0.5429], ["Si", 0.4438, 0.316, 0.027], ["Ba", 0.8169, 0.4234, 0.946], ["Ba", 0.8891, 0.9963, 0.592], ["O", 0.2626, 0.8856, 0.6618], ["O", 0.958, 0.2694, 0.9025], ["O", 0.1994, 0.4437, 0.7078], ["O", 0.2716, 0.5913, 0.8413], ["Ba", 0.9708, 0.6811, 0.4611], ["O", 0.0303, 0.8316, 0.3213], ["O", 0.7716, 0.8898, 0.3891], ["Si", 0.9326, 0.7362, 0.035], ["Ba", 0.3384, 0.5648, 0.4271], ["O", 0.5339, 0.391, 0.9579], ["O", 0.9084, 0.6776, 0.1523], ["O", 0.7141, 0.082, 0.3184], ["Ba", 0.449, 0.7867, 0.6392], ["Ba", 0.1427, 0.8909, 0.8476], ["O", 0.1431, 0.6141, 0.3253], ["Si", 0.2559, 0.9466, 0.549], ["O", 0.8458, 0.5592, 0.3307], ["O", 0.7342, 0.3039, 0.3517], ["Si", 0.9431, 0.2329, 0.7793], ["O", 0.9108, 0.1862, 0.4855], ["O", 0.6598, 0.222, 0.6006], ["O", 0.2173, 0.2177, 0.1887], ["O", 0.4745, 0.0469, 0.8811], ["Si", 0.9806, 0.1619, 0.3789], ["Si", 0.1345, 0.5162, 0.243], ["O", 0.5151, 0.1839, 0.4399], ["O", 0.4763, 0.402, 0.43], ["O", 0.3544, 0.593, 0.6371], ["O", 0.3447, 0.393, 0.0709], ["O", 0.932, 0.6408, 0.9433], ["O", 0.3939, 0.5983, 0.0186], ["Si", 0.3557, 0.1491, 0.6343], ["Ba", 0.8491, 0.3748, 0.516], ["O", 0.8393, 0.6274, 0.7578], ["O", 0.8021, 0.8372, 0.8043], ["O", 0.5488, 0.9337, 0.363], ["O", 0.3219, 0.2514, 0.369], ["O", 0.5681, 0.0463, 0.1386], ["Si", 0.0986, 0.9379, 0.3608], ["O", 0.7961, 0.4886, 0.1333], ["Ba", 0.1479, 0.2478, 0.0044], ["Ba", 0.2078, 0.7829, 0.1669], ["O", 0.3629, 0.9151, 0.4703], ["Si", 0.3084, 0.5206, 0.7356], ["O", 0.4751, 0.7336, 0.4435], ["Si", 0.967, 0.6329, 0.8124], ["O", 0.2869, 0.7779, 0.9531], ["O", 0.4095, 0.4384, 0.7813], ["O", 0.2143, 0.5474, 0.1357], ["O", 0.665, 0.9469, 0.9264], ["Si", 0.8857, 0.5515, 0.2068], ["O", 0.8225, 0.8216, 0.0187], ["O", 0.9981, 0.0296, 0.3775], ["Si", 0.6136, 0.1614, 0.1021], ["O", 0.0406, 0.7293, 0.7651], ["O", 0.1913, 0.4079, 0.2974], ["O", 0.2632, 0.0799, 0.5678], ["O", 0.5136, 0.2568, 0.1213], ["Si", 0.4222, 0.2852, 0.4521], ["O", 0.2486, 0.0644, 0.9384], ["O", 0.4632, 0.6936, 0.8405], ["Ba", 0.3837, 0.0623, 0.2454], ["O", 0.1384, 0.9182, 0.4868], ["O", 0.3809, 0.8352, 0.2708], ["Si", 0.5309, 0.421, 0.8303], ["O", 0.5975, 0.3224, 0.7731], ["O", 0.8311, 0.7837, 0.5994], ["O", 0.7256, 0.2154, 0.1562], ["Si", 0.3574, 0.1166, 0.8823], ["O", 0.6592, 0.0287, 0.5155], ["O", 0.6639, 0.1078, 0.7784], ["Si", 0.767, 0.2022, 0.2813], ["O", 0.905, 0.1845, 0.2706]]}, "run_times": ["r²SCAN and HSE06 on the channel's crystal in our DFT code (4 atoms): 11 s on 16 vCPUs (Intel Xeon).", "melt, quench and vibrations of the glass with PET-MAD, 6 runs (108 atoms): 2,152 to 2,339 s each on 4 vCPUs (AMD EPYC).", "r²SCAN relaxation of the glass in our DFT code, 6 runs (108 atoms): 234 to 599 s each on 16 vCPUs (AMD EPYC).", "levels of the glass in our DFT code, once with HSE06 and twice with dielectric-dependent PBE0, 6 runs (108 atoms): 282 to 669 s each on 16 vCPUs (AMD EPYC, Intel Xeon).", "melt and quench of the insulator on the channel with PET-MAD, 10 runs (293 atoms): 601 to 5,399 s each on 16 vCPUs (AMD EPYC, Intel Xeon).", "r²SCAN relaxation of the stack in our DFT code, 10 runs (383 atoms): 411 to 1,844 s each on 16 vCPUs (AMD EPYC, Intel Xeon)."]}